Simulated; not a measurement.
{"formula": "Ba2MgReO6", "space_group": "Fm-3m", "property": "orbital make-up of the electronic states", "method": {"name": "r²SCAN, with Löwdin's projections of the states", "program": "our DFT code", "known_error": "In our tests on 61 crystals, our DFT code and VASP agreed within 0.05 eV on a centre and 1 point on a share nine times in ten, but another choice of orbitals often changes a share by 10 to 60% of itself, and typically moves a centre by 0.1 eV, or by 0.3 for an early metal's d and 0.7 for a metal's p."}, "notes": ["Our DFT code projects the states on free atoms' orbitals, made orthogonal by Löwdin's method, and our own script averages over energy, so counts and shares are approximate.", "A shell's centre is the mean energy of the middle 80% of its filled states, over all its element's atoms, and its marks are the means around their 10% and 90% points. Its count includes its share of the bonds, so a formally empty shell has one too.", "What a shell has below the lowest energy that is counted, as in the 2s bands of N, O and F, is left out, so its count can be short.", "Energies are from the Fermi level, and states are counted down to −12 eV, or −17 for Ba 5p. A shell may have gaps between its marks, so its centre is a mean and needn't be a level. Weight in a distant band can pull a mark far out, and the centre too.", "Densities of states are of both spins, and are converged to about 5%, except beside narrow peaks and in dips. Those at the Fermi level are averaged over about 0.1 eV, so beside a steep edge they take in its tail.", "The rest of the states lies in shells that aren't named, such as most elements' outer s, or in no orbital, as between the atoms. Most metals' empty p shells aren't projected on, so their neighbours' counts and shares take in part of that weight.", "The empty d shell of Ba is projected on for the shares, and not for the counts.", "The d shell of Ba is wide enough to take in part of the neighbours' states, so its weight at the Fermi level can be too high.", "These states are calculated without spin–orbit coupling, which would split Ba 5p and Re 5d.", "The remaining notes are on the crystal's structure and ground state.", "Without a U, r²SCAN can turn an insulating oxide or halide with moments into a metal.", "The magnetic orders were compared without spin–orbit coupling, which is strong on Re, and can change which is lowest.", "r²SCAN can give a metal moments that are too large, or that the real one lacks, and can choose the wrong order."], "caution": "The crystal's structure or ground state is in some doubt; see the notes after the results.", "values": {"filled_shells": {"Ba 5p": {"electrons_per_atom": 5.9, "centre_eV": -12.63, "lower_mark_eV": -13.0, "upper_mark_eV": -11.1}, "Re 5d": {"electrons_per_atom": 4.0, "centre_eV": -6.22, "lower_mark_eV": -7.4, "upper_mark_eV": -1.4}, "O 2p": {"electrons_per_atom": 5.1, "centre_eV": -4.45, "lower_mark_eV": -7.0, "upper_mark_eV": -2.9}}, "states_at_the_fermi_level_per_eV_per_atom": 0.4, "mean_states_per_eV_per_atom_in_ranges_from_the_fermi_level": {"−1.5 to 0 eV": 0.065, "−0.3 to 0 eV": 0.27, "0 to 0.3 eV": 0.45, "0 to 1.5 eV": 0.33}, "shares_at_the_fermi_level_percent": {"Re 5d": 54, "O 2p": 37, "Ba 5d": 5, "the rest": 4}, "states_at_the_fermi_level_per_eV_per_atom_of_its_element": {"Ba 5d": 0.096, "Re 5d": 2.16, "O 2p": 0.24}}, "structure": {"cell": {"a": 8.084}, "sites": [["Ba", "8c", 0.25, 0.25, 0.25], ["Mg", "4a", 0, 0, 0], ["Re", "4b", 0.5, 0.5, 0.5], ["O", "24e", 0.2616, 0, 0]], "relaxed_in": "r²SCAN", "starting_structure": "a measured one from the Crystallography Open Database"}, "ground_state": {"method": "r²SCAN", "program": "our DFT code", "energy_above_hull_meV_per_atom": 0, "magnetic_order": "ferromagnetic"}, "notes_on_the_results": {"notes": ["Within 1.5 eV of the Fermi level the density of states, per eV and atom and averaged over about 0.1 eV, is highest (0.50) at +0.15 eV. It stays above half of that from −0.18 to +1.23 eV. Unaveraged, it is under 0.002, as in a gap or a very light band, from about −2.46 to −0.56 eV.", "The remaining notes are on the crystal's structure and ground state.", "The Re ions lie on a symmetry axis and, by a rough count from the net moment, may have their d level partly filled. Uniform strains that split it led to no clearly lower state, but no run started from a Jahn–Teller distortion that alternates from ion to ion. So r²SCAN could have missed a gap that needs such a distortion, or an order of the orbitals or charges."]}, "run_times": {"this_property": ["Our DFT code, r²SCAN single point with density of states, 2 runs (10 atoms, 8×8×8 k-mesh, 14×14×14 k-mesh for the density of states, spin-polarised): 14 to 16 s each on 16 vCPUs (AMD EPYC).", "Of these, the runs added for the analysis of the shells (methods run: r²SCAN) used 4.3 vCPU-minutes.", "Of these, the runs added for the analysis of the Fermi level (methods run: r²SCAN) used 3.7 vCPU-minutes.", "A calculation may also rest on runs that weren't added for it."]}}